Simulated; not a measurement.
{"material": "amorphous SiO₂/largely crystalline HfO₂ with an oxide layer of 75% Dy and 25% Rb", "family": "dipole layers between amorphous silica and largely crystalline hafnia", "design": {"dopant": "Rb", "codopant": "Dy", "share": 75}, "added_cations_1e14_per_cm2": {"Dy": 5.44, "Rb": 1.81}, "method": "Learned potentials made this structure. NEP89 quenched the two films, and PET-MAD relaxed them, and then, with every mass set to 25 u, melted the middle of the stack at 5000 K, held it at 3200 K for 4.5 ps, cooled it to 1400 K in 9 ps and then to 100 K, and relaxed it. r²SCAN in our DFT code at 500 eV (PAW, Γ point, dipole correction) then relaxed it for up to 12 steps, towards 0.12 eV/Å. Atoms tagged 0 stayed where the potentials put them, and those tagged 2 moved as one body. The undoped stacks' and crystalline oxides' values were calculated beforehand in our DFT code, with the same PAW files. A threshold shift is the vacuum step of a blank, which is the same stack with a layer of HfO₂, less this stack's. The learned potential is poor for open 4f shells, so it melted Y in place of Dy, and only the DFT relaxation tells the two apart. There Dy is trivalent, with its 4f electrons held in the core, so their levels are left out of the gap.", "check_against_measurements": "This method missed its check: for six elements, differences between mean shifts were 0.32 V off, where 0.25 was allowed and predicting no change gives 0.44. That supports a large change's direction, and not its size. The other quantities are unchecked. Measured with Dy alone, in other stacks: about −0.25 V from a 1 nm cap, of which an unknown share reached the interface (Van Elshocht et al., Journal of Vacuum Science and Technology B 27, 209, 2009). No measured shift was compared for Rb.", "limits": "There is no silicon channel, gate metal or fixed charge, and the layer was put at the interface by hand. The potentials have no explicit long-range electrostatics. PET-MAD's energies favour large dipoles more than r²SCAN's do, so it probably exaggerates differences between layers. The slab's free faces can set its gap. The melt's height is fixed by an assumed volume for each oxide, which the added thickness mostly repeats.", "note": "This is one small glass. Its step scatters from glass to glass by 0.6 to 1.2 V, depending on the layer, so only the mean of many is a prediction. A state's shares are as our DFT code divides it among the atoms, and another division would give other shares.", "caution": "Some of these results are doubtful; see the notes after them.", "zero_of_the_shifts": "The blank only adds HfO₂ to HfO₂, which should shift nothing, yet its vacuum step lies 0.26 ± 0.05 V from that of the stack with no layer, for an unknown cause. So the zero of these shifts is unsure by about that much, and those from the blank were mostly more negative than the measured ones.", "threshold_shift_of_all_cells_V": {"mean": -0.789, "standard_error": 0.092, "cells": 127, "mean_from_the_stack_with_no_layer": -0.521}, "r2SCAN": {"vacuum_step_hafnia_less_silica_eV": -0.092, "slab_gap_eV": 4.004, "highest_filled_state_shares": {"Si": 0.0, "O": 0.94, "Hf": 0.04, "Dy": 0.02, "Rb": 0.0}, "lowest_empty_state_shares": {"Si": 0.26, "O": 0.69, "Hf": 0.01, "Dy": 0.01, "Rb": 0.03}, "threshold_shift_V": -1.435, "largest_force_left_eV_per_angstrom": 0.092, "dopants": {"Dy": {"effective_coordination_number": 5.41, "oxygen_bond_angstrom": 2.258, "share_of_its_oxygens_on_Si": 0.21, "share_of_its_oxygens_on_Hf": 0.86}, "Rb": {"effective_coordination_number": 7.47, "oxygen_bond_angstrom": 3.096, "share_of_its_oxygens_on_Si": 0.71, "share_of_its_oxygens_on_Hf": 0.47}}, "Si_O_Si_bridges": 44, "oxygens_on_one_Si": 8, "O_O_bonds": 0}, "structure_from_the_learned_potentials": {"cell_angstrom": [10.5, 10.5, 30.0], "elements": "Si Si O O Si O Si O Si Si O O O O O O Si O O Si O O Si O O O O O Si O O O O Si O O Si Si O O Si O Si Si O O Si Si O O O O O O Si O O O O O O O Si O O Si O Si Si O O Si O O O Hf Hf O Hf Hf O Hf Hf O O O O O O Hf O O O O O O O O O Hf Hf O O O Hf Hf O O O Hf O O O O Hf O Hf O O Hf Hf O Hf Hf Hf Hf O O O O O Hf O Hf O O O O O Hf O O O Hf O O Dy O O O Dy O Rb Rb Dy Dy O Dy O O O Dy", "tags": "101011110001111000100001101100000001100111100011101010011100011000010001112212221112122122111221222121121112122221211122121121211122221121211122111111111111111111", "positions_angstrom": [[1.002, 4.242, 12.199], [3.743, 7.962, 6.494], [10.466, 5.462, 12.569], [6.683, 7.696, 8.389], [9.241, 6.54, 12.534], [1.218, 7.736, 9.861], [5.794, 9.427, 12.262], [2.722, 5.617, 9.536], [7.82, 4.75, 7.547], [2.595, 2.684, 7.824], [5.491, 1.182, 6.66], [1.828, 10.41, 12.075], [4.983, 3.38, 13.112], [6.322, 0.133, 13.143], [6.122, 9.804, 10.682], [7.615, 5.301, 9.066], [2.109, 6.927, 8.804], [10.08, 1.79, 8.66], [6.137, 6.849, 10.738], [6.416, 6.373, 9.274], [4.412, 10.348, 8.623], [3.906, 3.559, 8.143], [4.159, 0.345, 7.086], [7.977, 2.135, 13.874], [6.481, 8.071, 12.904], [9.396, 4.462, 7.384], [4.175, 0.99, 10.991], [0.075, 1.533, 11.074], [6.806, 7.455, 6.777], [1.114, 6.364, 7.672], [6.284, 1.548, 9.157], [2.072, 2.208, 9.26], [2.573, 7.153, 5.642], [4.028, 4.717, 9.264], [5.128, 5.672, 8.611], [0.557, 3.861, 10.599], [10.142, 8.159, 9.952], [6.64, 1.864, 7.592], [7.368, 5.939, 6.522], [4.592, 4.191, 10.687], [0.251, 0.11, 11.768], [9.116, 7.399, 13.869], [9.076, 0.994, 14.278], [9.496, 8.738, 6.849], [3.752, 9.564, 6.194], [1.523, 3.654, 7.15], [3.405, 0.247, 12.288], [0.577, 2.398, 9.842], [6.792, 6.425, 16.808], [0.493, 5.216, 5.454], [8.336, 10.361, 15.184], [6.892, 3.44, 7.314], [0.835, 3.087, 13.274], [9.544, 8.254, 8.41], [1.056, 6.641, 6.08], [9.333, 7.211, 11.005], [10.165, 9.592, 10.675], [2.604, 4.687, 12.305], [3.296, 7.754, 8.059], [2.926, 1.389, 6.933], [8.011, 1.134, 7.194], [9.822, 0.189, 13.067], [4.217, 4.5, 12.261], [10.473, 7.84, 5.897], [5.292, 7.533, 6.162], [9.605, 1.288, 7.166], [10.063, 10.273, 6.784], [5.251, 0.431, 9.88], [0.107, 3.94, 6.446], [7.954, 8.522, 6.307], [10.096, 2.412, 6.058], [6.343, 6.561, 12.294], [5.74, 0.206, 18.732], [8.257, 0.486, 19.021], [1.953, 4.037, 22.729], [8.672, 0.536, 24.111], [4.565, 0.384, 20.377], [4.671, 7.542, 22.535], [3.426, 0.538, 24.12], [6.087, 2.288, 23.01], [8.194, 9.115, 17.368], [4.793, 7.346, 16.941], [1.792, 2.273, 18.225], [9.923, 4.04, 22.524], [0.65, 2.217, 20.875], [9.922, 0.539, 22.528], [4.722, 2.291, 24.487], [5.932, 9.255, 20.904], [4.672, 0.542, 22.532], [0.839, 5.788, 23.01], [0.419, 3.798, 18.664], [3.383, 9.159, 20.451], [0.25, 0.68, 18.479], [9.92, 7.539, 22.525], [1.952, 7.54, 22.73], [8.343, 4.452, 19.154], [9.97, 2.291, 24.485], [7.53, 9.289, 24.534], [7.529, 5.784, 24.539], [9.075, 0.523, 17.095], [6.086, 9.288, 23.012], [2.99, 3.586, 19.23], [5.699, 4.227, 18.752], [2.279, 2.288, 24.546], [7.331, 9.167, 19.257], [9.758, 0.626, 20.442], [3.371, 6.013, 20.028], [2.28, 9.289, 24.545], [0.677, 9.385, 20.818], [3.424, 7.538, 24.122], [7.201, 0.538, 22.719], [4.672, 4.046, 22.535], [1.952, 0.538, 22.732], [3.531, 8.732, 17.634], [0.839, 2.288, 23.014], [8.73, 9.298, 20.682], [6.984, 5.832, 18.766], [5.893, 5.83, 20.842], [9.971, 9.284, 24.485], [8.675, 7.535, 24.111], [9.916, 3.878, 20.366], [7.528, 2.286, 24.534], [5.864, 1.848, 14.021], [4.518, 7.551, 20.494], [0.838, 9.287, 23.013], [10.063, 7.63, 20.353], [7.202, 4.038, 22.72], [8.095, 2.146, 17.088], [8.599, 2.319, 20.645], [1.871, 3.448, 16.599], [7.198, 7.536, 22.727], [3.424, 4.038, 24.121], [9.97, 5.786, 24.482], [8.675, 4.036, 24.11], [0.284, 5.751, 20.863], [5.498, 8.794, 15.735], [4.721, 5.789, 24.496], [3.082, 0.922, 19.209], [2.278, 5.789, 24.541], [4.497, 4.2, 20.326], [5.701, 7.615, 18.821], [8.289, 7.226, 19.438], [4.723, 9.291, 24.491], [6.084, 5.786, 23.018], [2.398, 0.837, 16.716], [5.457, 2.297, 20.754], [4.472, 0.091, 16.845], [10.228, 1.433, 15.38], [4.984, 5.862, 12.783], [4.174, 9.302, 12.38], [7.619, 8.285, 15.384], [7.735, 5.74, 12.489], [7.982, 3.113, 11.182], [9.274, 4.218, 15.76], [1.983, 5.478, 18.312], [1.881, 9.47, 18.822], [3.622, 1.115, 13.629], [1.898, 2.101, 14.961], [3.42, 6.024, 16.837], [0.789, 7.515, 18.762], [5.376, 1.757, 15.822], [7.114, 2.437, 18.992]]}, "structure_after_r2SCAN": {"cell_angstrom": [10.5, 10.5, 30.0], "elements": "Si Si O O Si O Si O Si Si O O O O O O Si O O Si O O Si O O O O O Si O O O O Si O O Si Si O O Si O Si Si O O Si Si O O O O O O Si O O O O O O O Si O O Si O Si Si O O Si O O O Hf Hf O Hf Hf O Hf Hf O O O O O O Hf O O O O O O O O O Hf Hf O O O Hf Hf O O O Hf O O O O Hf O Hf O O Hf Hf O Hf Hf Hf Hf O O O O O Hf O Hf O O O O O Hf O O O Hf O O Dy O O O Dy O Rb Rb Dy Dy O Dy O O O Dy", "tags": "101011110001111000100001101100000001100111100011101010011100011000010001112212221112122122111221222121121112122221211122121121211122221121211122111111111111111111", "positions_angstrom": [[0.991, 4.223, 12.182], [3.743, 7.962, 6.494], [10.444, 5.432, 12.531], [6.683, 7.696, 8.389], [9.237, 6.519, 12.49], [1.221, 7.736, 9.855], [5.788, 9.397, 12.233], [2.718, 5.612, 9.519], [7.82, 4.75, 7.547], [2.595, 2.684, 7.824], [5.491, 1.182, 6.66], [1.817, 10.389, 12.053], [4.926, 3.344, 13.112], [6.278, 0.115, 13.107], [6.137, 9.784, 10.654], [7.615, 5.301, 9.066], [2.109, 6.927, 8.804], [10.08, 1.79, 8.66], [6.104, 6.83, 10.733], [6.416, 6.373, 9.274], [4.412, 10.348, 8.623], [3.906, 3.559, 8.143], [4.159, 0.345, 7.086], [7.955, 2.09, 13.825], [6.479, 8.048, 12.874], [9.396, 4.462, 7.384], [4.171, 0.971, 10.97], [0.091, 1.53, 11.061], [6.806, 7.455, 6.777], [1.114, 6.364, 7.672], [6.284, 1.548, 9.157], [2.072, 2.208, 9.26], [2.573, 7.153, 5.642], [4.028, 4.717, 9.264], [5.128, 5.672, 8.611], [0.547, 3.865, 10.573], [10.144, 8.152, 9.94], [6.64, 1.864, 7.592], [7.368, 5.939, 6.522], [4.578, 4.185, 10.687], [0.243, 0.096, 11.729], [9.14, 7.392, 13.805], [9.033, 0.926, 14.21], [9.496, 8.738, 6.849], [3.752, 9.564, 6.194], [1.523, 3.654, 7.15], [3.406, 0.195, 12.246], [0.578, 2.401, 9.838], [6.833, 6.295, 16.653], [0.493, 5.216, 5.454], [8.298, 10.276, 15.088], [6.892, 3.44, 7.314], [0.822, 3.048, 13.227], [9.544, 8.254, 8.41], [1.056, 6.641, 6.08], [9.327, 7.197, 10.968], [10.17, 9.602, 10.611], [2.581, 4.691, 12.282], [3.296, 7.754, 8.059], [2.926, 1.389, 6.933], [8.011, 1.134, 7.194], [9.758, 0.137, 12.979], [4.19, 4.479, 12.266], [10.473, 7.84, 5.897], [5.292, 7.533, 6.162], [9.605, 1.288, 7.166], [10.063, 10.273, 6.784], [5.262, 0.42, 9.876], [0.107, 3.94, 6.446], [7.954, 8.522, 6.307], [10.096, 2.412, 6.058], [6.328, 6.535, 12.285], [5.814, 0.004, 18.568], [8.3, 0.324, 18.88], [2.041, 3.862, 22.55], [8.76, 0.36, 23.932], [4.649, 0.207, 20.206], [4.759, 7.366, 22.357], [3.514, 0.363, 23.942], [6.175, 2.112, 22.831], [8.301, 8.95, 17.233], [4.825, 7.174, 16.788], [1.847, 2.096, 18.109], [10.011, 3.865, 22.346], [0.728, 2.045, 20.674], [10.01, 0.364, 22.35], [4.81, 2.116, 24.308], [6.003, 9.08, 20.732], [4.76, 0.366, 22.354], [0.927, 5.613, 22.832], [0.461, 3.63, 18.484], [3.445, 9.004, 20.295], [0.305, 0.509, 18.342], [10.009, 7.364, 22.347], [2.04, 7.365, 22.552], [8.388, 4.286, 19.007], [10.058, 2.115, 24.306], [7.618, 9.114, 24.356], [7.617, 5.608, 24.361], [9.125, 0.377, 16.981], [6.175, 9.113, 22.834], [3.036, 3.41, 19.113], [5.745, 4.064, 18.578], [2.367, 2.113, 24.367], [7.398, 8.989, 19.104], [9.815, 0.452, 20.283], [3.442, 5.843, 19.867], [2.368, 9.113, 24.366], [0.745, 9.205, 20.638], [3.512, 7.363, 23.943], [7.289, 0.362, 22.54], [4.76, 3.87, 22.356], [2.04, 0.363, 22.553], [3.587, 8.536, 17.538], [0.927, 2.112, 22.835], [8.797, 9.119, 20.523], [7.029, 5.67, 18.621], [5.971, 5.668, 20.656], [10.059, 9.109, 24.306], [8.764, 7.359, 23.933], [9.977, 3.714, 20.196], [7.616, 2.11, 24.355], [5.842, 1.818, 14.017], [4.571, 7.393, 20.326], [0.926, 9.112, 22.835], [10.126, 7.45, 20.184], [7.29, 3.863, 22.541], [8.162, 2.01, 16.959], [8.668, 2.155, 20.492], [1.954, 3.276, 16.487], [7.286, 7.361, 22.548], [3.512, 3.862, 23.942], [10.058, 5.61, 24.303], [8.763, 3.86, 23.931], [0.363, 5.572, 20.675], [5.502, 8.672, 15.621], [4.809, 5.614, 24.318], [3.208, 0.736, 18.971], [2.366, 5.613, 24.362], [4.566, 4.034, 20.162], [5.761, 7.452, 18.661], [8.358, 7.05, 19.266], [4.811, 9.115, 24.312], [6.172, 5.61, 22.839], [2.369, 0.627, 16.571], [5.52, 2.123, 20.571], [4.466, -0.066, 16.766], [10.233, 1.317, 15.272], [4.976, 5.834, 12.786], [4.165, 9.244, 12.294], [7.63, 8.169, 15.313], [7.729, 5.724, 12.449], [7.996, 3.106, 11.207], [9.434, 4.146, 15.81], [2.042, 5.303, 18.18], [1.921, 9.294, 18.668], [3.64, 1.035, 13.595], [1.892, 1.94, 14.87], [3.449, 5.859, 16.674], [0.856, 7.327, 18.596], [5.376, 1.652, 15.802], [7.176, 2.291, 18.854]]}, "notes_on_the_results": {"known_limit": "Where our DFT code holds a lanthanide's 4f shell in the core, it uses pslibrary's PAW files with an added f projector. That projector was set by agreement with VASP, so a repeat in VASP isn't wholly independent. "}, "run_times": ["melt and quench of 2 cells with the learned potential PET-MAD, 64 runs (162 atoms): 2,013 to 7,165 s each on 4 vCPUs (AMD EPYC, Intel Xeon).", "r²SCAN relaxation in our DFT code, 127 runs (162 atoms): 134 to 1,082 s each on 16 vCPUs (AMD EPYC, Intel Xeon).", "HSE06 single point in our DFT code, 4 runs (162 atoms): 441 to 840 s each on 16 vCPUs (AMD EPYC, Intel Xeon)."]}